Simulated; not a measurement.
{"formula": "Cu2MgSiS4", "space_group": "Pmn2_1", "property": "self-trapping of a carrier as a small polaron", "of": {"carrier": "hole"}, "method": {"name": "r²SCAN supercell at one k-point, searched from several distortions in PBEsol, with the carrier's self-interaction avoided by taking its energy from an orbital of the distorted, neutral cell and its forces from a run with a twentieth of it", "program": "VASP 6.6.1, with our DFT code for the permittivities", "known_error": "In 34 cases in oxides and halides, of which only three were free holes, it agreed with measurement on whether a carrier traps itself."}, "notes": ["A starting distortion around a single atom was calculated for Cu and S, and for no other element.", "Only a few of the crystal's bonds and sites were distorted, so a trap elsewhere isn't ruled out.", "The remaining notes are on the crystal's structure and ground state.", "r²SCAN puts Cu's and Ag's filled d levels too high, so such a compound's gap is typically 0.6 to 1.1 eV too narrow, and can close."], "structure": {"cell": {"a": 7.543, "b": 6.406, "c": 6.17}, "sites": [["Cu", "4b", 0.2479, 0.1766, 0], ["Mg", "2a", 0, 0.3439, 0.4897], ["Si", "2a", 0, 0.678, 0.9919], ["S", "2a", 0, 0.3587, 0.889], ["S", "2a", 0, 0.6953, 0.3389], ["S", "4b", 0.2284, 0.8379, 0.8691]], "relaxed_in": "r²SCAN", "starting_structure": "a measured one from the Crystallography Open Database"}, "values": {"trapping_energy_eV": 0.0}, "ground_state": {"method": "r²SCAN", "program": "our DFT code", "energy_above_hull_meV_per_atom": 2, "magnetic_order": "none"}, "notes_on_the_results": {"notes": ["The supercell has 64 atoms, and its images lie 11.7 Å apart. In that cell, at one mean-value k-point, away from Γ, VASP relaxed seven starting distortions with PBEsol, in which none bound the hole, and then the likeliest of them with r²SCAN. In r²SCAN, at that k-point, the undistorted cell's highest filled orbital is 72% on Cu and 28% on S, counting only what lies within spheres about the atoms.", "No self-trapped hole was found. From the likeliest starting structure it spread too far to count as localised in both functionals, even when the forces that it exerts on the atoms were artificially increased. So the trapping energy is given as 0. A large polaron, wider than the cell, isn't ruled out."]}, "run_times": {"this_property": ["Our DFT code, r²SCAN single point (16 atoms, 36 k-points): 9 s on 4 vCPUs (AMD EPYC).", "Our DFT code, r²SCAN DFPT Γ-point phonons, permittivity and Born charges with their ground state (16 atoms, 54 k-points, further k-points of its own for the field's response): 63 s on 16 vCPUs (AMD EPYC).", "pydefect, finite-size charge corrections: 2 s on 4 vCPUs (AMD EPYC)."]}}